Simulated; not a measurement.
{"formula": "CaCu4Al2", "space_group": "I4/mmm", "property": "relaxed structure and formation energy", "method": {"name": "r²SCAN", "program": "dft", "known_error": "On alloys and other crystals with few anions or none in our tests, it missed measured formation enthalpies by 0.05 eV per atom and volumes by 1.5% on average. Its competing phases and elements may have used any of our builds. Put on one zero, their energies agreed within 0.13 meV per atom in nine of ten, but about one magnetic run in fifty ended in another state."}, "notes": ["A learned potential took the relaxation's first steps, and DFT finished it. No distortion of lower symmetry was looked for, except any that an order of spins or orbitals brings, so the crystal may be unstable against one.", "The hull is built from a list of measured and predicted phases of these elements, in the same method. Most of those were relaxed by a learned potential and then loosely by DFT, which in a few left the potential's cell as it was.", "In our tests the cohesive energies of 22 transition metals missed by 0.4 eV per atom on average, and a compound carries its elements' errors in proportion.", "The states at the Fermi level are averaged over about 0.1 eV.", "The formation energy is relative to fcc Ca, fcc Cu and fcc Al.", "Our list of phases has no other structure of this formula, so none was compared."], "structure": {"cell": {"a": 6.352, "c": 5.164}, "sites": [["Ca", "2a", 0, 0, 0], ["Cu", "8h", 0.309, 0.309, 0], ["Al", "4d", 0, 0.5, 0.25]], "relaxed_in": "r²SCAN", "before_relaxation": {"source": "a calculated one from the Alexandria database", "space_group": "I4/mmm", "cell": {"a": 6.424, "c": 5.203}, "sites": [["Ca", "2a", 0, 0, 0], ["Cu", "8h", 0.3089, 0.3089, 0], ["Al", "4d", 0, 0.5, 0.25]]}}, "values": {"formation_energy_eV_per_atom": -0.247, "energy_above_hull_meV_per_atom": 30, "cohesive_energy_eV_per_atom": 3.8, "band_gap_eV": 0.0, "states_at_fermi_level_per_eV_per_atom": 0.3, "unenhanced_sommerfeld_coefficient_mJ_per_K2_per_mol_of_atoms": 0.7, "density_g_per_cm3": 5.55, "volume_Å3_per_atom": 14.88, "magnetic_order": "none", "dimensions_of_bonding": 3, "is_polar": false, "nearest_neighbours_Å": {"Cu–Cu": 2.43, "Al–Al": 2.58, "Ca–Cu": 2.78}, "neighbours": {"Ca": "12 Cu (4 at 2.78 and 8 at 3.10 Å)", "Cu": "4 Cu (2 at 2.43 and 2 at 2.79 Å), 4 Al at 2.64 Å and 3 Ca (1 at 2.78 and 2 at 3.10 Å)", "Al": "2 Al at 2.58 Å and 8 Cu at 2.64 Å"}, "shortest_distances_of_other_pairs_Å": {"Ca–Al": 3.43}, "lowest_mixture_of_other_formulas": [{"formula": "CaCu6Al5", "space_group": "Fddd", "share_of_atoms": 0.536, "formation_energy_eV_per_atom": -0.342, "structure_is_by_analogy": true}, {"formula": "CaCu2Al", "space_group": "P6_3/mmc", "share_of_atoms": 0.25, "formation_energy_eV_per_atom": -0.279, "structure_is_from": "Alexandria"}, {"formula": "CaCu5", "space_group": "P6/mmm", "share_of_atoms": 0.214, "formation_energy_eV_per_atom": -0.115, "structure_is_from": "the Materials Project"}], "energy_above_that_mixture_meV_per_atom": 30}, "notes_on_the_results": {"notes": ["The relaxed crystal is itself among the listed phases, one from Alexandria.", "No lower state came from starting with parallel spins.", "Its electrons could fill whole bands, but these overlap the next by at least 1.93 eV."]}, "run_times": {"relaxation_and_ground_state": ["The learned potential PET-MAD, first guess at the structure, which DFT may not use (7 atoms): 16 s on 4 vCPUs (AMD EPYC).", "r²SCAN single point, 5 runs (7 atoms): from 6 s (7×7×7 k-mesh, light settings) to 12 s (7×7×7 k-mesh, spin-polarised, light settings) on 4 vCPUs (AMD EPYC), summing to 45 s.", "r²SCAN relaxation (7 atoms, 320 k-points, 6 steps): 12 s on 4 vCPUs (AMD EPYC).", "r²SCAN relaxation (7 atoms, 864 k-points, 4 steps): 8 s on 16 vCPUs (AMD EPYC).", "r²SCAN single point with band energies (7 atoms, 8×8×8 k-mesh, bands at 216 k-points): 14 s on 4 vCPUs (AMD EPYC).", "Together these used 7.9 vCPU-minutes."]}}